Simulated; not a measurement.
{"material": "amorphous C₇₈H₁₆Si₆ at 2.163 g/cm³", "nominal_atomic_percent": {"C": 78.0, "H": 16.0, "Si": 6.0}, "how_its_cells_were_made": "Learned potentials (NEPs) cooled 6 melts of about 113 atoms (starting temperature 4000 K) at 35 to 140 K/ps, at the stated density. Of several coolings of each, the amorphous one of lowest energy was annealed by the learned potential PET-MAD. The amorphous ones were 6 from NEP89. VASP, in r²SCAN+rVV10 without spin, then relaxed each glass's atoms at 0 K. Springs hindered gas molecules from forming while it was hot. The density is an input. So fast a quench leaves far more dangling bonds than a real film has, and the composition may really crystallise or unmix.", "cell": "Number 5 of 6. One cell's values scatter about the glass's.", "atoms_in_the_cell": {"C": 88, "H": 18, "Si": 7}, "structure": {"method": "A learned potential's quench, last relaxed in r²SCAN+rVV10 by our DFT code.", "cubic_cell_side_angstrom": 9.92, "positions_angstrom": {"C": [[3.39, 1.26, 5.32], [3.06, 8.35, 1.35], [5.49, 5.1, 7.66], [6.55, 7.53, 5.89], [3.02, 4.47, 8.13], [2.46, 7.18, 0.84], [5.2, 8.03, 5.87], [9.46, 6.18, 4.78], [0.43, 0.4, 1.01], [5.93, 5.72, 4.39], [7.02, 8.86, 0.06], [8.28, 2.02, 1.19], [8.29, 6.01, 5.5], [3.36, 0.27, 3.0], [2.31, 2.62, 3.85], [0.7, 6.42, 5.6], [9.3, 5.23, 1.13], [7.01, 6.48, 0.5], [9.72, 6.25, 3.31], [8.77, 6.05, 2.22], [7.65, 6.79, 1.84], [6.07, 3.09, 1.72], [4.43, 3.18, 6.62], [0.92, 3.68, 8.89], [3.57, 5.96, 3.47], [2.89, 9.86, 7.25], [0.62, 5.53, 0.64], [4.32, 4.26, 7.56], [5.66, 2.8, 6.22], [7.35, 7.6, 9.46], [1.12, 6.35, 2.82], [0.37, 9.84, 3.36], [0.99, 5.16, 9.16], [0.68, 9.62, 4.67], [6.9, 3.27, 6.86], [2.06, 3.38, 8.04], [3.7, 0.13, 6.14], [6.99, 1.33, 3.23], [5.86, 0.67, 3.77], [0.09, 2.72, 9.37], [1.93, 6.68, 4.99], [9.76, 0.32, 5.65], [7.27, 9.57, 7.18], [2.99, 1.31, 4.01], [8.65, 2.98, 0.05], [1.53, 3.05, 2.68], [7.11, 2.11, 1.98], [2.86, 7.64, 8.35], [0.32, 0.8, 6.84], [2.2, 7.18, 7.16], [8.38, 0.62, 5.19], [7.2, 0.29, 5.85], [6.62, 8.9, 1.44], [4.56, 6.23, 4.43], [7.19, 8.01, 2.36], [4.13, 9.42, 9.38], [6.76, 4.64, 7.35], [5.99, 0.21, 5.12], [5.28, 9.41, 1.73], [4.38, 8.68, 0.74], [0.11, 6.08, 8.14], [2.54, 9.35, 2.24], [5.57, 4.01, 2.63], [4.81, 0.15, 2.83], [6.28, 4.54, 3.72], [2.25, 6.38, 3.69], [4.2, 7.1, 5.51], [1.05, 9.44, 2.12], [8.22, 1.04, 3.87], [4.91, 9.38, 5.82], [9.25, 1.03, 1.59], [9.23, 0.73, 2.98], [3.03, 6.7, 9.45], [7.2, 8.12, 7.05], [3.14, 2.53, 6.05], [2.47, 5.42, 8.95], [3.32, 8.95, 8.35], [7.17, 5.05, 0.12], [6.91, 6.38, 5.2], [1.42, 6.4, 1.4], [2.42, 3.33, 5.0], [7.52, 7.28, 8.08], [2.24, 2.29, 7.25], [4.8, 0.77, 9.24], [0.93, 6.57, 7.0], [8.36, 4.44, 0.39], [1.67, 0.88, 7.53], [2.86, 7.15, 5.89]], "H": [[2.52, 1.59, 0.05], [4.89, 1.31, 0.26], [7.27, 4.14, 3.95], [7.22, 8.25, 3.42], [5.75, 2.18, 5.36], [0.48, 2.78, 2.8], [7.79, 3.1, 6.25], [5.37, 6.11, 8.03], [1.55, 4.13, 2.59], [0.68, 8.44, 1.89], [8.31, 9.71, 7.55], [2.04, 4.32, 5.18], [1.59, 9.13, 4.97], [4.39, 1.42, 8.46], [3.16, 4.34, 1.22], [9.79, 6.94, 8.78], [1.9, 2.61, 1.75], [9.54, 1.44, 7.37]], "Si": [[5.75, 3.78, 9.9], [6.61, 0.32, 8.82], [8.25, 5.77, 7.38], [1.18, 1.19, 9.46], [4.95, 6.73, 0.55], [7.21, 2.51, 8.69], [4.19, 5.08, 1.98]]}}, "density": {"method": "It's an input.", "g_per_cm3": 2.16}, "pressure": {"method": "The static pressure at that density, in r²SCAN+rVV10 by our DFT code.", "known_error": "It was within 1.5 GPa of VASP's in 19 films. It depends on the quench, and isn't a prediction of a deposited film's stress.", "gpa": 2.8}, "thermal_conductivity": {"method": "Calculated by the harmonic theory of Allen and Feldman, in r²SCAN+rVV10 without spin, by our plane-wave PAW DFT code. That relaxed the cell's atoms again at its volume, to 0.003 eV/Å, and found its force constants by perturbation theory, at 500 eV and the k-point (¼, ¼, ¼). They were interpolated to 4×4×4 wavevectors. The long-ranged forces of the Born charges are left out in this cell, where the filled and empty levels at that k-point, which may be a defect's, lie within 0.5 eV, and the levels there are smeared by 0.05 eV. A mode's diffusivity sums its couplings to the others by the heat flux, and we gave that sum's delta function a Gaussian's standard deviation of 2.4 meV, which is four spacings of the lower half of the modes. The modes have Bose–Einstein statistics, and the structure is frozen at every temperature. Anharmonicity, the long free paths of sound waves, any electrons' heat and a film's interfaces are left out.", "known_error": "It failed its check, and can read far too low. For 17 films of silicon nitride, silicon and carbon at room temperature, it gave a median 0.7 of the measured value, and 0.4 to 1.0 for eight in ten. It told them apart no better than one constant does. Hydrogenated silicon came out at a third of the measured value, and a bulk diamond-like carbon at under a tenth. Three carbon films read 0.8 to 1.5 at room temperature, and 0.4 to 0.9 at 100 K.", "cautions": ["Some of these results are doubtful; see the notes after them."], "at_300_k_w_per_m_k": 1.31, "along_x_y_and_z_at_300_k_w_per_m_k": [1.53, 0.969, 1.42], "by_temperature_w_per_m_k": {"100 K": 0.394, "150 K": 0.665, "200 K": 0.913, "250 K": 1.13, "300 K": 1.31, "400 K": 1.58, "500 K": 1.75, "600 K": 1.87}, "notes_on_the_results": {"cautions": ["In this cell, halving or doubling the Gaussian changes the value at 100 K by 12%."]}}, "run_times": ["r²SCAN+rVV10 relaxation, perturbation theory and Allen–Feldman sums in our DFT code (113 atoms): 418 s on 16 vCPUs (AMD EPYC)."]}